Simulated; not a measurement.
{"material": "Mo₃Ga on ZnO(10-10)", "family": "contacts to zinc oxide and gallium oxide", "design": {"semiconductor": "ZnO", "face": "(10-10)", "contact": "Mo3Ga"}, "name": "Mo₃Ga on ZnO(10-10)", "semiconductor": "ZnO", "semiconductor_face": "(10-10)", "contact": "Mo3Ga", "contact_structure": "relaxed from COD 4003990", "contact_space_group": "Pm-3n", "spin": "none, so any magnetic order is left out", "terminating_element": null, "segregated_element": null, "method": "Periodic cells of alternating semiconductor and contact, each with two interfaces and its own orientation of the contact, which takes the strain. The learned potential PET-MAD chose each cell's endings and arrangement. Our DFT code then relaxed all but the semiconductor's middle in r²SCAN (PAW, 480 eV). A barrier joins r²SCAN's Fermi level to the bulk's HSE06 band edges through the electrostatic potential in that middle, with spin–orbit coupling in the valence edge. It and the interface energy are means of the cell's two interfaces. The interface energy is against the bulk semiconductor and the strained contact, whose strain energy is the learned potential's, at the chemical potentials given, which are in the middle of any range that is left free, and against the pure element for any added atoms. That with no reservoir has each cell at the potentials that favour it least, of those that the two crystals allow. A relaxation has settled once its forces are under 0.12 eV/Å and the next step promises under 0.03 eV, or once they are under 0.35 eV/Å and two steps have gained under 0.03 eV.", "check_against_measurements": {"summary": "This method failed its comparison with measurements on such contacts. Against published electron barriers of 28 contacts on ZnO and β-Ga₂O₃, it was 0.57 eV off (root mean square), and 0.28 eV too low on average. The difference between two contacts was 0.75 eV off, which is worse than the 0.25 eV of predicting none, as it makes barriers vary with the metal far more than measured ones do. Compounds and interface energies are unchecked. That comparison came before the search was made to favour stoichiometric faces, and a rerun of most of its cases was still worse than predicting none. The calculated gaps of ZnO and β-Ga₂O₃ are only 2.50 and 4.19 eV, against a measured 3.35 (as quoted in Allen's thesis, University of Canterbury, 2008) and 4.88 (as quoted by Mock et al., Physical Review B 96, 245205, 2017), so hole barriers are probably too low. So these values are this method's, and aren't known to be a real contact's.", "properties": {}}, "notes": ["with one cell, the barrier is that of the arrangement found, and another search could give a different one", "every interface is clean and at 0 K; the search lets the outer 3 to 4 Å of each crystal mix, which for a reactive metal can take up most or all of the contact, as that may be only 11 Å thick", "the search is short and can miss the lowest arrangement, and the barriers have no image lowering or band bending", "the k-mesh is shifted to leave out the zone's centre, so states at a band's very edge aren't sampled; a negative barrier means that the Fermi level lies in the band, and its size is rough", "VASP supplied the band edges' small steps from the k-mesh to the true extrema, and the spin–orbit shift", "in choosing the cells, any more or less O than a stoichiometric face has was priced at whichever end of the semiconductor's range of chemical potentials favours it least"], "caution": "Some of these results are doubtful; see the notes after them.", "electron_barrier_eV": -0.02, "hole_barrier_eV": 2.52, "hse06_band_gap_eV": 2.5, "interface_energy_J_per_m2": 1.77, "interface_energy_with_no_reservoir_J_per_m2": 1.97, "values_are": "means over the cells", "cells_without_a_result": 0, "barrier_standard_error_eV": 0.27, "barrier_standard_error_is": "from the 0.27 eV by which such a contact's cells usually scatter", "chemical_potentials_against_the_elements_eV": {"Zn": -1.64, "O": -1.64, "Mo": -0.13, "Ga": -0.38}, "cells": [{"contact_face": "(100)", "contact_strains_percent": [5.8, -1.6], "area_angstrom2": 50.8, "formula": "Ga16Mo38O48Zn48", "electron_barrier_eV": -0.02, "hole_barrier_eV": 2.52, "interface_energy_J_per_m2": 1.77, "k_mesh": [6, 4, 1], "largest_force_eV_per_angstrom": 0.119, "relaxation_settled": true, "thickest_mixed_layer_angstrom": 0.0, "contact_atoms": 54, "contact_atoms_over_3.6_angstrom_from_the_semiconductors": 38, "structure_from_the_learned_potential": {"lattice_angstrom": [[0.0, 5.226, 0.0], [-9.716, 0.0, 0.0], [-2.212, 2.611, 39.179]], "species": ["Mo", "Ga", "Mo", "Mo", "Ga", "Mo", "Mo", "Mo", "Ga", "Ga", "Mo", "Mo", "Ga", "Mo", "Zn", "Zn", "O", "O", "O", "Zn", "Zn", "O", "O", "Zn", "O", "Zn", "O", "Zn", "Zn", "O", "O", "Zn", "O", "O", "O", "Zn", "Zn", "Zn", "Zn", "O", "Zn", "O", "Zn", "O", "Zn", "O", "Zn", "O", "Zn", "O", "Zn", "O", "Zn", "O", "Zn", "O", "Zn", "O", "Zn", "O", "Zn", "O", "Zn", "O", "Zn", "O", "Zn", "O", "Zn", "O", "Zn", "O", "Zn", "O", "Zn", "O", "Zn", "O", "Zn", "O", "Zn", "O", "Zn", "O", "Zn", "O", "Zn", "Zn", "Zn", "O", "O", "O", "Zn", "O", "O", "Zn", "Zn", "O", "Zn", "O", "Zn", "O", "O", "Zn", "Zn", "O", "O", "O", "Zn", "Zn", "Mo", "Ga", "Mo", "Mo", "Ga", "Ga", "Mo", "Mo", "Mo", "Ga", "Mo", "Mo", "Ga", "Mo", "Mo", "Mo", "Ga", "Ga", "Mo", "Mo", "Mo", "Mo", "Mo", "Mo", "Mo", "Mo", "Mo", "Mo", "Ga", "Ga", "Mo", "Mo", "Ga", "Ga", "Mo", "Mo", "Mo", "Mo", "Mo", "Mo"], "cartesian_positions_angstrom": [[-7.874, 1.888, -14.825], [-5.332, 3.182, -14.807], [-7.856, 4.493, -14.748], [-2.95, 1.908, -14.691], [-0.537, 3.172, -14.684], [-2.92, 4.515, -14.685], [-5.357, 0.438, -13.373], [-0.566, 0.553, -13.312], [-6.563, 2.96, -12.702], [-7.848, 0.727, -12.454], [-4.164, 3.311, -12.341], [-8.976, 3.421, -12.331], [-3.009, 0.701, -12.304], [-1.671, 3.213, -12.227], [-4.851, 0.115, -10.475], [-1.545, 0.085, -10.327], [-4.766, 3.268, -10.328], [-8.23, 3.221, -10.307], [-1.621, 3.238, -10.198], [-8.122, 5.215, -10.171], [-6.475, 2.618, -9.472], [-6.431, 0.627, -9.392], [-3.225, 0.605, -9.334], [-3.252, 2.568, -9.27], [-0.018, 0.592, -9.239], [-0.021, 2.553, -9.231], [-6.481, 3.224, -7.589], [-6.452, 5.21, -7.489], [-3.245, 5.208, -7.457], [-3.245, 3.23, -7.453], [-9.719, 3.219, -7.421], [-0.008, 5.19, -7.356], [-8.062, 0.616, -6.551], [-4.864, 0.628, -6.549], [-1.641, 0.62, -6.517], [-4.893, 2.61, -6.548], [-8.055, 2.6, -6.542], [-1.638, 2.595, -6.494], [-4.859, 0.005, -4.661], [-4.863, 3.247, -4.696], [-1.624, 0.0, -4.635], [-1.62, 3.251, -4.66], [-8.091, 0.002, -4.654], [-8.092, 3.245, -4.692], [-6.478, 2.62, -3.74], [-6.478, 0.64, -3.74], [-3.239, 2.62, -3.74], [-3.239, 0.64, -3.74], [0.0, 2.62, -3.74], [0.0, 0.64, -3.74], [-3.239, 0.008, -1.87], [-3.239, 3.253, -1.87], [0.0, 0.008, -1.87], [0.0, 3.253, -1.87], [-6.478, 0.008, -1.87], [-6.478, 3.253, -1.87], [-4.858, 2.62, -0.935], [-4.858, 0.64, -0.935], [-1.619, 2.62, -0.935], [-1.619, 0.64, -0.935], [-8.097, 2.62, -0.935], [-8.097, 0.64, -0.935], [-1.619, 0.008, 0.935], [-1.619, 3.253, 0.935], [-8.097, 0.008, 0.935], [-8.097, 3.253, 0.935], [-4.858, 0.008, 0.935], [-4.858, 3.253, 0.935], [-3.239, 2.62, 1.87], [-3.239, 0.64, 1.87], [0.0, 2.62, 1.87], [0.0, 0.64, 1.87], [-6.478, 2.62, 1.87], [-6.478, 0.64, 1.87], [0.0, 0.008, 3.74], [0.0, 3.253, 3.74], [-6.478, 0.008, 3.74], [-6.478, 3.253, 3.74], [-3.239, 0.008, 3.74], [-3.239, 3.253, 3.74], [-1.615, 2.615, 4.636], [-1.619, 0.64, 4.658], [-8.096, 2.62, 4.662], [-8.092, 0.636, 4.694], [-4.864, 2.617, 4.656], [-4.864, 0.634, 4.691], [-1.603, 5.213, 6.494], [-4.903, 5.218, 6.541], [-8.063, 5.227, 6.547], [-1.599, 3.238, 6.516], [-8.09, 3.246, 6.548], [-4.895, 3.234, 6.551], [-3.232, 2.586, 7.357], [-3.238, 0.614, 7.417], [-9.712, 0.623, 7.45], [-9.71, 2.602, 7.454], [-6.504, 2.604, 7.494], [-6.476, 0.617, 7.589], [-3.22, 5.177, 9.229], [-3.222, 3.215, 9.239], [-9.702, 5.191, 9.267], [-0.012, 3.226, 9.329], [-6.525, 3.247, 9.396], [-6.483, 5.24, 9.473], [-4.831, 2.611, 10.174], [-1.619, 0.634, 10.193], [-4.727, 0.615, 10.308], [-8.192, 0.663, 10.328], [-1.69, 2.706, 10.316], [-8.108, 2.736, 10.474], [-1.572, 0.606, 12.22], [-0.234, 3.315, 12.305], [-3.98, 0.802, 12.329], [-8.792, 0.693, 12.342], [-5.111, 3.334, 12.46], [-6.392, 0.351, 12.701], [-2.678, 3.166, 13.315], [-7.6, 3.049, 13.381], [-0.319, 1.898, 14.684], [-2.701, 0.559, 14.683], [-0.293, 4.522, 14.691], [-5.103, 1.874, 14.752], [-7.622, 0.565, 14.81], [-5.087, 4.503, 14.826], [-7.579, 3.187, 15.86], [-2.726, 3.188, 15.831], [-5.154, 3.169, 17.179], [-0.292, 3.198, 17.122], [-8.816, 0.584, 17.174], [-3.941, 0.576, 17.153], [-6.361, 0.568, 17.184], [-1.51, 0.577, 17.137], [-7.594, 3.196, 18.379], [-2.71, 3.193, 18.378], [-5.154, 1.89, 19.603], [-0.302, 1.892, 19.573], [-5.155, 4.501, 19.599], [-0.301, 4.5, 19.579], [-7.586, 0.583, 19.593], [-2.727, 0.58, 19.592], [-7.575, 3.197, 20.803], [-2.742, 3.195, 20.8], [-5.158, 3.198, 22.057], [-0.296, 3.169, 22.0], [-8.813, 0.568, 22.001], [-3.947, 0.576, 22.044], [-6.357, 0.585, 22.007], [-1.515, 0.577, 22.026], [-7.59, 3.187, 23.321], [-2.725, 3.187, 23.346]]}, "structure_relaxed_in_r2scan": {"lattice_angstrom": [[0.0, 5.226, 0.0], [-9.716, 0.0, 0.0], [-2.248, 2.571, 39.185]], "species": ["Mo", "Ga", "Mo", "Mo", "Ga", "Mo", "Mo", "Mo", "Ga", "Ga", "Mo", "Mo", "Ga", "Mo", "Zn", "Zn", "O", "O", "O", "Zn", "Zn", "O", "O", "Zn", "O", "Zn", "O", "Zn", "Zn", "O", "O", "Zn", "O", "O", "O", "Zn", "Zn", "Zn", "Zn", "O", "Zn", "O", "Zn", "O", "Zn", "O", "Zn", "O", "Zn", "O", "Zn", "O", "Zn", "O", "Zn", "O", "Zn", "O", "Zn", "O", "Zn", "O", "Zn", "O", "Zn", "O", "Zn", "O", "Zn", "O", "Zn", "O", "Zn", "O", "Zn", "O", "Zn", "O", "Zn", "O", "Zn", "O", "Zn", "O", "Zn", "O", "Zn", "Zn", "Zn", "O", "O", "O", "Zn", "O", "O", "Zn", "Zn", "O", "Zn", "O", "Zn", "O", "O", "Zn", "Zn", "O", "O", "O", "Zn", "Zn", "Mo", "Ga", "Mo", "Mo", "Ga", "Ga", "Mo", "Mo", "Mo", "Ga", "Mo", "Mo", "Ga", "Mo", "Mo", "Mo", "Ga", "Ga", "Mo", "Mo", "Mo", "Mo", "Mo", "Mo", "Mo", "Mo", "Mo", "Mo", "Ga", "Ga", "Mo", "Mo", "Ga", "Ga", "Mo", "Mo", "Mo", "Mo", "Mo", "Mo"], "cartesian_positions_angstrom": [[-7.827, 1.984, -14.782], [-5.31, 3.256, -14.83], [-7.834, 4.571, -14.767], [-2.929, 1.944, -14.732], [-0.534, 3.239, -14.683], [-2.924, 4.572, -14.719], [-5.349, 0.625, -13.39], [-0.487, 0.601, -13.308], [-6.549, 3.285, -12.73], [-7.759, 0.761, -12.455], [-4.058, 3.249, -12.392], [-8.96, 3.371, -12.3], [-2.956, 0.681, -12.342], [-1.73, 3.226, -12.212], [-4.86, 0.091, -10.528], [-1.581, 0.083, -10.311], [-4.783, 3.276, -10.335], [-8.242, 3.252, -10.277], [-1.601, 3.267, -10.153], [-8.142, 5.249, -10.192], [-6.468, 2.623, -9.494], [-6.439, 0.634, -9.4], [-3.252, 0.62, -9.342], [-3.27, 2.585, -9.296], [-0.035, 0.609, -9.24], [-0.025, 2.565, -9.216], [-6.483, 3.228, -7.582], [-6.451, 5.217, -7.525], [-3.255, 5.214, -7.488], [-3.25, 3.236, -7.448], [-9.72, 3.227, -7.389], [-0.013, 5.196, -7.376], [-8.063, 0.617, -6.551], [-4.87, 0.628, -6.546], [-1.649, 0.622, -6.518], [-4.895, 2.609, -6.56], [-8.05, 2.6, -6.546], [-1.648, 2.596, -6.502], [-4.859, 0.004, -4.676], [-4.864, 3.246, -4.689], [-1.624, -0.0, -4.652], [-1.621, 3.251, -4.651], [-8.091, 0.003, -4.671], [-8.091, 3.246, -4.682], [-6.478, 2.62, -3.74], [-6.478, 0.64, -3.74], [-3.239, 2.62, -3.74], [-3.239, 0.64, -3.74], [0.0, 2.62, -3.74], [0.0, 0.64, -3.74], [-3.239, 0.008, -1.87], [-3.239, 3.253, -1.87], [0.0, 0.008, -1.87], [0.0, 3.253, -1.87], [-6.478, 0.008, -1.87], [-6.478, 3.253, -1.87], [-4.858, 2.62, -0.935], [-4.858, 0.64, -0.935], [-1.619, 2.62, -0.935], [-1.619, 0.64, -0.935], [-8.097, 2.62, -0.935], [-8.097, 0.64, -0.935], [-1.619, 0.008, 0.935], [-1.619, 3.253, 0.935], [-8.097, 0.008, 0.935], [-8.097, 3.253, 0.935], [-4.858, 0.008, 0.935], [-4.858, 3.253, 0.935], [-3.239, 2.62, 1.87], [-3.239, 0.64, 1.87], [0.0, 2.62, 1.87], [0.0, 0.64, 1.87], [-6.478, 2.62, 1.87], [-6.478, 0.64, 1.87], [0.0, 0.008, 3.74], [0.0, 3.253, 3.74], [-6.478, 0.008, 3.74], [-6.478, 3.253, 3.74], [-3.239, 0.008, 3.74], [-3.239, 3.253, 3.74], [-1.614, 2.612, 4.65], [-1.618, 0.637, 4.651], [-8.097, 2.616, 4.675], [-8.091, 0.632, 4.688], [-4.865, 2.614, 4.67], [-4.864, 0.632, 4.682], [-1.592, 5.205, 6.501], [-4.907, 5.209, 6.545], [-8.061, 5.218, 6.559], [-1.592, 3.231, 6.517], [-8.087, 3.237, 6.545], [-4.893, 3.226, 6.551], [-3.227, 2.579, 7.375], [-3.237, 0.609, 7.388], [-9.707, 0.618, 7.447], [-9.702, 2.596, 7.486], [-6.506, 2.599, 7.524], [-6.474, 0.61, 7.581], [-3.216, 5.17, 9.214], [-3.207, 3.214, 9.24], [-9.686, 5.188, 9.293], [0.01, 3.224, 9.342], [-6.519, 3.238, 9.399], [-6.489, 5.228, 9.492], [-4.815, 2.625, 10.19], [-1.639, 0.644, 10.15], [-4.715, 0.629, 10.275], [-8.174, 0.652, 10.333], [-1.661, 2.686, 10.311], [-8.098, 2.692, 10.526], [-1.513, 0.594, 12.208], [-0.282, 3.276, 12.34], [-3.995, 0.738, 12.3], [-8.898, 0.62, 12.392], [-5.196, 3.352, 12.455], [-6.407, 0.635, 12.729], [-2.752, 3.193, 13.307], [-7.606, 3.205, 13.389], [-0.314, 1.931, 14.715], [-2.705, 0.599, 14.683], [-0.31, 4.53, 14.731], [-5.121, 1.929, 14.764], [-7.644, 0.613, 14.83], [-5.128, 4.567, 14.784], [-7.602, 3.232, 15.857], [-2.738, 3.221, 15.804], [-5.176, 3.221, 17.18], [-0.323, 3.217, 17.158], [-8.846, 0.614, 17.177], [-3.963, 0.613, 17.148], [-6.375, 0.608, 17.176], [-1.528, 0.602, 17.153], [-7.607, 3.22, 18.386], [-2.744, 3.221, 18.382], [-5.168, 1.91, 19.597], [-0.317, 1.91, 19.588], [-5.17, 4.532, 19.595], [-0.316, 4.532, 19.589], [-7.601, 0.607, 19.592], [-2.743, 0.606, 19.592], [-7.595, 3.218, 20.798], [-2.742, 3.217, 20.803], [-5.163, 3.211, 22.026], [-0.31, 3.216, 22.005], [-8.827, 0.6, 22.01], [-3.958, 0.594, 22.032], [-6.357, 0.609, 22.007], [-1.523, 0.608, 22.036], [-7.601, 3.222, 23.328], [-2.748, 3.208, 23.381]]}}], "notes_on_the_results": {"notes": ["at electron barriers under 0.37 eV the Fermi level is inside r²SCAN's own conduction band, whose electrons may hold the barrier up", "the search could add or remove atoms at the chemical potentials given, as if from a reservoir, and the interface energy includes what that gained; had the two crystals been their only source, with pure elements left over, the same cells would give 1.97 J/m², or less if those elements reacted in turn"]}, "run_times": ["structure search with the learned potential PET-MAD (150 atoms): 960 s on 16 vCPUs (AMD EPYC).", "r²SCAN relaxation in our DFT code (150 atoms): 1,716 s on 16 vCPUs (Intel Xeon).", "r²SCAN single point in our DFT code (150 atoms): 874 s on 16 vCPUs (AMD EPYC)."]}